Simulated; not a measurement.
{"formula": "GaTeF", "space_group": "Pm", "property": "point defect", "of": {"defect": "Mg on Ga's site", "site": ["Ga", "1a", 0, 0, 0]}, "method": {"name": "r²SCAN+rVV10 supercell at one k-point, searched from several starting structures in PBEsol, corrected for its size, and set against HSE06's band edges", "program": "VASP 6.6.1, with our DFT code for the band edges and the permittivity, and pydefect 0.10.1 for the correction", "known_error": "Twenty-four acceptors' levels were 0.26 eV from measured ones on average, and mostly too deep; formation energies were 0.5 eV off for Schottky and Frenkel pairs, nearly all in halides, and a like calculation of neutral oxygen vacancies was 0.8 eV off."}, "notes": ["Charges from +3 to −1 were calculated, in a supercell of 48 atoms whose images lie 10.5 Å apart. There, at one mean-value k-point, away from Γ, VASP relaxed 17 defect structures with PBEsol, and then, with r²SCAN+rVV10, the best at each charge that the defect held. A relaxation stops, often at its first step in the second functional, once it is predicted to gain under 4 meV more in the first or 8 meV in the second, and that gain is counted. One that runs out of steps may have up to 50 meV left. The size correction (after Kumagai and Oba) uses a static permittivity of 6.1 to 15.0 by axis. Of two sites it is on the one that is lowest at a charge of −1, by 0.07 eV in PBEsol. Its other charges were started only there, and on another site its levels may differ.", "This Mg has no valence electron left to give once the defect's charge is −1, so at +1 and +3 the further holes are on the host's atoms. Only the nearest neighbours are listed, so longer bonds may be left out.", "The remaining notes are on the crystal's structure and ground state.", "The gap in r²SCAN+rVV10 is typically 20 to 30% too narrow, by our tests.", "With spin–orbit coupling a gap in r²SCAN+rVV10 is usually too narrow, so it needn't be nearer the real one than the gap without."], "caution": "Some of these results are doubtful; see the notes after them.", "structure": {"cell": {"a": 5.238, "b": 4.129, "c": 6.545, "beta": 105.33}, "sites": [["Ga", "1a", 0, 0, 0], ["Ga", "1b", 0.1374, 0.5, 0.5249], ["Te", "1a", 0.8468, 0, 0.3501], ["Te", "1b", 0.2873, 0.5, 0.9383], ["F", "1a", 0.6996, 0, 0.7894], ["F", "1b", 0.4294, 0.5, 0.433]], "relaxed_in": "r²SCAN+rVV10", "starting_structure": "a calculated one from the Alexandria database"}, "values": {"stable_charges": null, "transition_levels": null, "formation_energy_with_fermi_level_at_valence_band_top_eV": null, "formation_energy_with_fermi_level_in_mid_gap_eV": null}, "ground_state": {"method": "r²SCAN+rVV10", "program": "our DFT code", "energy_above_hull_meV_per_atom": 112, "magnetic_order": "none"}, "notes_on_the_results": {"notes": ["The band edges are HSE06's, by our DFT code, 2.9 eV apart. Aligned by the mean electrostatic potential, HSE06's valence-band top lies 0.23 eV below r²SCAN+rVV10's, and its conduction-band bottom 0.24 eV above r²SCAN+rVV10's, whose gap is 2.41 eV with the supercell's settings. These values leave out spin–orbit coupling, which narrows the ground state's gap by 0.24 eV. Unless it is said below, a deep level stays put while those edges move, so its depth changes by that edge's shift.", "The defect's levels aren't settled, since at a charge of −1 the whole cell rearranged. Started from the same rearrangement, the perfect supercell gains nothing that matters in PBEsol, so the rearrangement is the defect's own, and reaches too far for this cell.", "The study goes on without counting those runs of the defect, so none of the numbers below is settled. As the Fermi level rises through the gap, the defect's charge goes from +3 to +2, then +1, then −1. (+3/+2) lies 0.33 eV above the valence-band top and 2.56 eV below the conduction-band bottom. (+2/+1) lies 0.33 eV above the valence-band top and 2.55 eV below the conduction-band bottom. (+1/−1) lies 1.25 eV above the valence-band top and 1.63 eV below the conduction-band bottom. It takes more than one electron at once (negative U), and there the charge 0 lies 0.21 eV higher.", "At a charge of −1, it has 1 F at 1.81 Å and 2 Te at 2.79 to 2.84 Å, where Ga had 1 F at 1.80 Å and 3 Te at 2.62 to 2.65 Å (of which 1 Te is now 2.85 Å away), and lies 0.4 Å off the site. At a charge of +1, it has 3 F at 1.94 to 1.96 Å, where Ga had 1 F at 1.80 Å and 3 Te at 2.62 to 2.65 Å (of which 3 Te are now 2.87 to 3.40 Å away), and lies 1.6 Å off the site, and one F atom has moved 2.4 Å off its site, and one F and one Te have formed a bond of 2.08 Å. At a charge of +2, with one unpaired electron and 69% of the atoms' spin on one Te, it has 3 F at 1.90 to 1.93 Å and 1 Te at 2.83 Å, where Ga had 1 F at 1.80 Å and 3 Te at 2.62 to 2.65 Å (of which 2 Te are now 3.23 to 3.56 Å away), and lies 1.8 Å off the site, and one F atom has moved 2.3 Å off its site, and one F and one Te have formed a bond of 2.11 Å. At a charge of +3, it has 3 F at 1.89 to 1.94 Å and 1 Te at 2.83 Å, where Ga had 1 F at 1.80 Å and 3 Te at 2.62 to 2.65 Å (of which 2 Te are now 3.16 to 3.94 Å away), and lies 1.8 Å off the site, and one F atom has moved 2.2 Å off its site, and one F and one Te have formed a bond of 2.03 Å.", "Formation energy, not settled: 2.30 eV with the Fermi level in mid-gap (0.59 eV at the valence-band top and 0.86 eV at the conduction-band bottom), under the conditions of growth that favour the defect most, with chemical potentials, counted from the elements at 0 K, of −4.35 eV for Mg and −0.88 eV for Ga, in equilibrium with solid GaF₃ from the Materials Project, solid Ga₂Te₃ from the Materials Project, solid MgF₂ from the Materials Project and solid Ga₂Te₅ from the Materials Project. These energies put the crystal 112 meV per atom above its competing phases of other formulas, so it is taken as level with them, which narrows the chemical potentials' range or fixes them.", "At a charge of 0 the defect can capture an electron from the conduction-band bottom, which frees 1.84 eV. Its luminescence isn't settled, since its levels aren't, so these numbers are only for information. The atoms then rearrange, by 17.5 amu^½ Å in mass-weighted distance, and give 1.10 eV to phonons, so the emission peaks at 0.74 eV. Of that relaxation, 0.18 eV is the correction for the cell's size, mostly for the ions' polarisation beyond it. The motion and its forces are only those within the cell. An atom moves by 1.5 Å or more, so that distance is too long if a like site lies nearer. By the forces that set off that motion, the phonons' mean energy is 25 meV, and so the Huang–Rhys factor is 44. That makes the band 0.39 eV wide at half its height in the cold, and 0.58 eV at 300 K. The two states' parabolas cross 0.13 eV up, which is the classical barrier to capture without light. Any error in HSE06's gap passes into these energies. This capture is at the level (0/−1), 1.04 eV above the valence-band top and 1.84 eV below the conduction-band bottom. That isn't among the levels above, since the state at a charge of 0 misses being stable by 0.21 eV where it comes nearest. In that state, with one unpaired electron and 62% of the atoms' spin on one Te, it has 3 F at 1.86 to 1.98 Å, where Ga had 1 F at 1.80 Å and 3 Te at 2.62 to 2.65 Å (of which 3 Te are now 2.89 to 3.25 Å away), and lies 1.2 Å off the site, and one F atom has moved 1.7 Å off its site.", "At a charge of +3, +1 and −1 at least one starting structure didn't settle, or rearranged the whole cell, and is left out.", "These further numbers aren't settled. Another state at a charge of −1 isn't counted, since the whole cell rearranged. If it is counted, then by r²SCAN+rVV10's own states, at +3, +2, +1, 0 and −1, the uncounted state at a charge of −1 misses being stable by 0.03 eV.", "The remaining notes are on the crystal's structure and ground state.", "The crystal's relaxation moved far from the starting structure."]}, "run_times": {"this_property": ["Our DFT code, r²SCAN single point, 2 runs (6 atoms): 7 s (72 k-points) and 14 s (280 k-points) on 4 vCPUs (AMD EPYC).", "Our DFT code, r²SCAN single point with band energies, 5 runs (6 atoms): from 7 s (72 k-points, bands at 10 k-points) to 14 s (150 k-points, bands at 4 k-points) on 4 vCPUs, summing to 47 s.", "Our DFT code, HSE06 single point with band energies (6 atoms, 72 k-points, bands at 3 k-points): 42 s on 16 vCPUs (AMD EPYC).", "Our DFT code, r²SCAN DFPT Γ-point phonons, permittivity and Born charges with their ground state (6 atoms, 120 k-points, further k-points of its own for the field's response): 24 s on 16 vCPUs (AMD EPYC).", "pydefect, finite-size charge corrections, 22 runs: 1 to 4 s each on 4 vCPUs, summing to 49 s.", "Its runs, timed or not, include those on the perfect crystal, and any on an element, but not those behind its hull of competing phases."]}}